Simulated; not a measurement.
{"formula": "ScMg2Sb", "space_group": "P4/mmm", "property": "relaxed structure and formation energy", "method": {"name": "r²SCAN", "program": "dft", "known_error": "On compounds other than oxides and halides in our tests, it missed measured formation enthalpies by 0.06 eV per atom and volumes by 1.6% on average. Its competing phases and elements may have used any of our builds. Put on one zero, their energies agreed within 0.13 meV per atom in nine of ten, but about one magnetic run in fifty ended in another state."}, "notes": ["A learned potential took the relaxation's first steps, and DFT finished it. No distortion of lower symmetry was looked for, except any that an order of spins or orbitals brings, so the crystal may be unstable against one.", "The values with spin–orbit coupling rest on a further run, with no atom moved and the spins started along c. All the others leave it out.", "The hull is built from a list of measured and predicted phases of these elements, in the same method. Most of those were relaxed by a learned potential and then loosely by DFT, which in a few left the potential's cell as it was.", "In our tests the cohesive energies of 22 transition metals missed by 0.4 eV per atom on average, and a compound carries its elements' errors in proportion.", "The states at the Fermi level are averaged over about 0.1 eV.", "The formation energy is relative to hcp Sc (ferromagnetic in r²SCAN, unlike the real metal; the moments lower that metal by about 40 meV per Sc atom), hcp Mg and rhombohedral Sb.", "Our list of phases has no other structure of this formula, so none was compared."], "caution": "Some of these results are doubtful; see the notes after them.", "structure": {"cell": {"a": 4.371, "c": 4.538}, "sites": [["Sc", "1a", 0, 0, 0], ["Mg", "2e", 0, 0.5, 0.5], ["Sb", "1c", 0.5, 0.5, 0]], "relaxed_in": "r²SCAN", "before_relaxation": {"source": "a calculated one from the Alexandria database", "space_group": "P4/mmm", "cell": {"a": 4.353, "c": 4.669}, "sites": [["Sc", "1a", 0, 0, 0], ["Mg", "2e", 0, 0.5, 0.5], ["Sb", "1c", 0.5, 0.5, 0]]}}, "values": {"formation_energy_eV_per_atom": -0.412, "energy_above_hull_meV_per_atom": 148, "cohesive_energy_eV_per_atom": 2.91, "band_gap_eV": 0.0, "states_at_fermi_level_per_eV_per_atom": 0.52, "unenhanced_sommerfeld_coefficient_mJ_per_K2_per_mol_of_atoms": 1.22, "density_g_per_cm3": 4.12, "volume_Å3_per_atom": 21.68, "magnetic_order": "antiferromagnetic", "kind_of_order_is_decided_in_this_method": false, "net_moment_μB_per_formula_unit": 0.0, "formation_energy_with_spin_orbit_eV_per_atom": -0.411, "band_gap_with_spin_orbit_eV": 0.0, "states_at_fermi_level_with_spin_orbit_per_eV_per_atom": 0.52, "dimensions_of_bonding": 3, "is_polar": false, "nearest_neighbours_Å": {"Mg–Mg": 3.09, "Sc–Sb": 3.09}, "neighbours": {"Sc": "4 Sb at 3.09 Å and 8 Mg at 3.15 Å", "Mg": "4 Mg at 3.09 Å, 4 Sc at 3.15 Å and 4 Sb at 3.15 Å [cuboctahedron]", "Sb": "4 Sc at 3.09 Å and 8 Mg at 3.15 Å [cuboctahedron]"}, "lowest_mixture_of_other_formulas": [{"formula": "ScSb", "space_group": "Fm-3m", "share_of_atoms": 0.5, "formation_energy_eV_per_atom": -1.121, "structure_is_from": "the Materials Project"}, {"formula": "Mg", "share_of_atoms": 0.5}], "energy_above_that_mixture_meV_per_atom": 148}, "notes_on_the_results": {"notes": ["The magnetic order is undecided, since the lowest states are too close to rank with confidence. Only some starts reach its moments, and DFT often gives such a metal moments that the real one lacks, so this one's may not be real."]}, "run_times": {"relaxation_and_ground_state": ["The learned potential PET-MAD, first guess at the structure, which DFT may not use (4 atoms): 9 s on 4 vCPUs (AMD EPYC).", "r²SCAN single point, 12 runs: from 3 s (4 atoms, 360 k-points, light settings) to 18 s (8 atoms, 180 k-points, spin-polarised, light settings) on 4 vCPUs, summing to 1.8 min.", "r²SCAN single point (8 atoms, 1,458 k-points, spin-polarised): 17 s on 16 vCPUs (AMD EPYC).", "r²SCAN relaxation, 2 runs (4 atoms, 400 k-points, spin-polarised, 6 steps): 12 to 15 s each on 4 vCPUs (AMD EPYC).", "r²SCAN relaxation, 3 runs: from 7 s (4 atoms, 2,916 k-points, 5 steps) to 73 s (8 atoms, 1,458 k-points, spin-polarised, 4 steps) on 16 vCPUs, summing to 89 s.", "r²SCAN single point with band energies (8 atoms, 1,458 k-points, bands at 231 k-points, spin-polarised): 80 s on 16 vCPUs (Intel Xeon).", "r²SCAN single point with density of states, 2 runs (8 atoms, 128 k-points, 1,024-point k-mesh for the density of states, spin-polarised): 12 to 13 s each on 16 vCPUs (Intel Xeon).", "r²SCAN+SOC single point with density of states (8 atoms, 128 k-points, 1,024-point k-mesh for the density of states): 61 s on 16 vCPUs (Intel Xeon).", "Together these used 82 vCPU-minutes."]}}